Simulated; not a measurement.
{"formula": "MgPd5Cu4", "space_group": "P4/mmm", "property": "orbital make-up of the electronic states", "method": {"name": "r²SCAN, with Löwdin's projections of the states", "program": "our DFT code", "known_error": "In our tests on 61 crystals, our DFT code and VASP agreed within 0.05 eV on a centre and 1 point on a share nine times in ten, but another choice of orbitals often changes a share by 10 to 60% of itself, and typically moves a centre by 0.1 eV, or by 0.3 for an early metal's d and 0.7 for a metal's p."}, "notes": ["Our DFT code projects the states on free atoms' orbitals, made orthogonal by Löwdin's method, and our own script averages over energy, so counts and shares are approximate.", "A shell's centre is the mean energy of the middle 80% of its filled states, over all its element's atoms, and its marks are the means around their 10% and 90% points. Its count includes its share of the bonds, so a formally empty shell has one too.", "Energies are from the Fermi level, and states are counted down to −12 eV. A shell may have gaps between its marks, so its centre is a mean and needn't be a level. Weight in a distant band can pull a mark far out, and the centre too.", "Densities of states are of both spins, and are converged to about 5%, except beside narrow peaks and in dips. Those at the Fermi level are averaged over about 0.1 eV, so beside a steep edge they take in its tail.", "The rest of the states lies in shells that aren't named, such as most elements' outer s, or in no orbital, as between the atoms. Most metals' empty p shells aren't projected on, so their neighbours' counts and shares take in part of that weight."], "values": {"filled_shells": {"Pd 4d": {"electrons_per_atom": 9.5, "centre_eV": -2.65, "lower_mark_eV": -4.5, "upper_mark_eV": -0.7}, "Cu 3d": {"electrons_per_atom": 9.8, "centre_eV": -2.0, "lower_mark_eV": -3.8, "upper_mark_eV": -0.8}}, "states_at_the_fermi_level_per_eV_per_atom": 0.26, "mean_states_per_eV_per_atom_in_ranges_from_the_fermi_level": {"−1.5 to 0 eV": 2.05, "−0.3 to 0 eV": 0.57, "0 to 0.3 eV": 0.23, "0 to 1.5 eV": 0.24}, "shares_at_the_fermi_level_percent": {"Pd 4d": 34, "Cu 3d": 27, "the rest": 38}, "states_at_the_fermi_level_per_eV_per_atom_of_its_element": {"Pd 4d": 0.18, "Cu 3d": 0.18}}, "structure": {"cell": {"a": 3.032, "c": 14.838}, "sites": [["Mg", "1a", 0, 0, 0], ["Pd", "1d", 0.5, 0.5, 0.5], ["Pd", "2h", 0.5, 0.5, 0.1083], ["Pd", "2h", 0.5, 0.5, 0.3043], ["Cu", "2g", 0, 0, 0.2084], ["Cu", "2g", 0, 0, 0.4025]], "relaxed_in": "r²SCAN", "starting_structure": "a calculated one from the Alexandria database"}, "ground_state": {"method": "r²SCAN", "program": "our DFT code", "energy_above_hull_meV_per_atom": 16, "magnetic_order": "none"}, "notes_on_the_results": {"notes": ["Within 1.5 eV of the Fermi level the density of states, per eV and atom and averaged over about 0.1 eV, is highest (3.91) at −1.40 eV. It stays above half of that from −1.68 to −0.93 eV, which reaches beyond those 1.5 eV. Within 1.5 eV of the Fermi level it is lowest (0.19) at +0.70 eV."]}, "run_times": {"this_property": ["Our DFT code, r²SCAN single point with density of states (10 atoms, 432 k-points, 2,420-point k-mesh for the density of states): 21 s on 16 vCPUs (AMD EPYC)."]}}